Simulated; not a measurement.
{"material": "PtTe₂ on MoSTe", "family": "stacked monolayers of transition-metal dichalcogenides", "design": {"first": "MoSTe", "second": "PtTe2"}, "what": "The band offsets of one monolayer on another. The barrier for an electron is the second sheet's conduction edge less the first's, and for a hole the first's valence edge less the second's. Where a sheet's two faces are of different elements, the one named last faces the other sheet. A polar sheet's free structure may be given either way up. No sheet's stability was tested. Structures are Cartesian, in Å.", "method": "Each free sheet is relaxed in r²SCAN+rVV10 within its structure type, after a rough relaxation in PBEsol. Its band edges against the vacuum are HSE06's, with r²SCAN's shift by spin–orbit coupling. A slightly strained common cell, relaxed in r²SCAN+rVV10, adds the dipole that joining makes. It stands for a twisted or incommensurate stack, on which the spacing and binding depend. The sheets' mixing of states and screening of each other are left out, as are excitons, and an alloy is one ordered cell. All is in VASP, without spin polarisation.", "check_against_measurements": {"summary": "Five measured barriers for electrons, all between dichalcogenides of Mo, W or Pt, were missed by 0.07 eV on average, and the difference between two that share a sheet by 0.13 eV, against 0.29 for predicting no change. Three are differences of excitons' energies that neglect their binding, so are probably too small (Baranowski 2017, Catanzaro 2023, Zhao 2024), one is converted from a valence offset (Li 2021, with Goryca 2019's gaps), and the only one from tunnelling spectra was missed by 0.26 eV (Zhang 2025). No polar sheet, no sheet of Zr, Hf or Pd, and no gap or binding energy was checked.", "properties": {"barrier for electrons": {"bar": "missed, with only five measured junctions and four independent changes, where it asks for six of each (their error in a change was 0.13 eV, against 0.29 for predicting none)", "least_change_taken_as_resolved": "0.3 eV"}}, "failed": {"barrier for holes": "an error in a change of 1.12 eV, against a bar of 0.35 and 1.07 for predicting no change, mostly through three doubtful measurements among nine"}}, "caution": "Some of these results are doubtful; see the notes after them.", "first": {"name": "MoSTe", "formula": "MoTeS", "structure_type": "trigonal prisms, like MoS₂", "edges_against_the_facing_vacuum_eV": {"r2SCAN": {"valence": -4.525, "conduction": -3.407}, "HSE06": {"valence": -4.752, "conduction": -3.243}, "HSE06_with_spin_orbit_shift": {"valence": -4.738, "conduction": -3.248}}, "edges_in_this_cell's_zone": ["0.06 Å⁻¹ from Γ", "K"], "gap_eV": 1.49, "least_direct_gap_eV": 1.747, "vacuum_rise_from_far_to_facing_side_eV": -1.564, "before_relaxing": {"symbols": ["S", "Mo", "Te"], "cell": [[3.1571, 0.0, 0.0], [-1.57855, 2.734129, 0.0], [0.0, 0.0, 17.622371]], "positions": [[-0.0, 1.822753, 7.0], [0.0, 0.0, 8.576602], [-0.0, 1.822753, 10.622371]]}, "relaxed": {"symbols": ["S", "Mo", "Te"], "cell": [[3.353592, 0.0, 0.0], [-1.676796, 2.904296, 0.0], [0.0, 0.0, 17.358721]], "positions": [[-0.0, 1.936197, 7.0], [-0.0, 0.0, 8.468787], [-0.0, 1.936197, 10.358721]]}}, "second": {"name": "PtTe2", "formula": "PtTe2", "structure_type": "octahedra, like CdI₂", "edges_against_the_facing_vacuum_eV": {"r2SCAN": {"valence": -4.886, "conduction": -4.085}, "HSE06": {"valence": -4.987, "conduction": -3.945}, "HSE06_with_spin_orbit_shift": {"valence": -4.587, "conduction": -3.94}}, "edges_in_this_cell's_zone": ["Γ", "0.79 Å⁻¹ from Γ"], "gap_eV": 0.646, "least_direct_gap_eV": 1.376, "vacuum_rise_from_far_to_facing_side_eV": 0.0, "before_relaxing": {"symbols": ["Te", "Pt", "Te"], "cell": [[3.9182, 0.0, 0.0], [-1.9591, 3.393261, 0.0], [0.0, 0.0, 17.092035]], "positions": [[0.0, 2.262174, 7.0], [0.0, 0.0, 8.546017], [1.9591, 1.131087, 10.092035]]}, "relaxed": {"symbols": ["Te", "Pt", "Te"], "cell": [[3.96068, 0.0, 0.0], [-1.98034, 3.43005, 0.0], [0.0, 0.0, 16.809308]], "positions": [[-0.0, 2.2867, 7.0], [-0.0, 0.0, 8.404654], [1.98034, 1.14335, 9.809308]]}}, "alignment": "type I, with both carriers lowest in PtTe₂", "barriers_from_first_into_second_eV": {"electron": -0.558, "hole": -0.285}, "stack": {"principal_strains": [[0.0115, 0.0115], [-0.0111, -0.0111]], "spacing_A": 3.937, "rigid_binding_meV_per_A2": 15.59, "rise_of_second_sheet_by_the_dipole_eV": 0.134, "before_relaxing": {"symbols": ["S", "Mo", "Te", "S", "Mo", "Te", "S", "Mo", "Te", "S", "Mo", "Te", "Te", "Pt", "Te", "Te", "Pt", "Te", "Te", "Pt", "Te"], "cell": [[6.784072, 0.0, 0.0], [-3.392036, 5.875179, 0.0], [0.0, 0.0, 23.750029]], "positions": [[0.0, 1.958393, 7.0], [0.0, 0.0, 8.468787], [0.0, 1.958393, 10.358721], [-1.696018, 4.895983, 7.0], [-1.696018, 2.93759, 8.468787], [-1.696018, 4.895983, 10.358721], [3.392036, 1.958393, 7.0], [3.392036, 0.0, 8.468787], [3.392036, 1.958393, 10.358721], [1.696018, 4.895983, 7.0], [1.696018, 2.93759, 8.468787], [1.696018, 4.895983, 10.358721], [2.571357, 0.17, 16.750029], [3.702036, 2.128393, 15.345375], [1.440679, 2.128393, 13.940721], [-0.820679, 2.128393, 16.750029], [0.31, 4.086786, 15.345375], [-1.951357, 4.086786, 13.940721], [2.571358, 4.086786, 16.750029], [0.31, 0.17, 15.345375], [4.832715, 0.17, 13.940721]]}, "relaxed": {"symbols": ["S", "Mo", "Te", "S", "Mo", "Te", "S", "Mo", "Te", "S", "Mo", "Te", "Te", "Pt", "Te", "Te", "Pt", "Te", "Te", "Pt", "Te"], "cell": [[6.784072, 0.0, 0.0], [-3.392036, 5.875179, 0.0], [0.0, 0.0, 24.123748]], "positions": [[-0.001016, 1.958476, 7.000347], [-0.000699, 0.000441, 8.452792], [-0.003406, 1.958571, 10.329827], [-1.695808, 4.897223, 7.0], [-1.696284, 2.93833, 8.454156], [-1.694374, 4.900629, 10.324056], [3.392185, 1.958623, 7.000948], [3.393304, 0.00069, 8.453625], [3.393126, 1.959088, 10.333627], [1.696184, 4.895215, 7.000216], [1.695651, 2.936171, 8.454491], [1.696829, 4.891006, 10.327434], [2.570502, 0.168584, 17.123748], [3.702407, 2.12819, 15.698126], [1.445255, 2.129781, 14.263554], [-0.819944, 2.128047, 17.123008], [0.310473, 4.086296, 15.693171], [-1.953398, 4.080168, 14.268292], [2.570821, 4.087548, 17.123416], [0.310522, 0.170175, 15.691742], [4.82989, 0.174968, 14.265527]]}}, "notes_on_the_results": {"warnings": ["One barrier is too near zero for this method to settle the type of alignment."]}, "run_times": ["r²SCAN+rVV10 relaxation of a free sheet in VASP, on 10×10 k-points (3 atoms): 472 s on 16 vCPUs (Intel Xeon).", "r²SCAN and HSE06 bands of a free sheet in VASP, on 18×18 k-points (3 atoms): 262 s on 16 vCPUs (Intel Xeon).", "r²SCAN bands of a free sheet with spin–orbit coupling in VASP, on 36×36 k-points (3 atoms): 470 s on 16 vCPUs (Intel Xeon).", "r²SCAN+rVV10 relaxation of a free sheet in VASP, on 8×8 k-points (3 atoms): 242 s on 16 vCPUs (AMD EPYC).", "r²SCAN and HSE06 bands of a free sheet in VASP, on 12×12 k-points (3 atoms): 158 s on 16 vCPUs (Intel Xeon).", "r²SCAN bands of a free sheet with spin–orbit coupling in VASP, on 24×24 k-points (3 atoms): 163 s on 16 vCPUs (Intel Xeon).", "r²SCAN+rVV10 search for the stack's spacing in VASP, on 3×3 k-points (21 atoms): 636 s on 16 vCPUs (Intel Xeon).", "r²SCAN+rVV10 relaxation of the stack in VASP, on 3×3 k-points (21 atoms): 492 s on 16 vCPUs (AMD EPYC).", "r²SCAN+rVV10 energy and dipole of the stack in VASP, on 3×3 k-points (21 atoms): 282 s on 16 vCPUs (AMD EPYC).", "r²SCAN+rVV10 energy and dipole of the stack's lower sheet in VASP, on 3×3 k-points (12 atoms): 162 s on 16 vCPUs (AMD EPYC).", "r²SCAN+rVV10 energy and dipole of the stack's upper sheet in VASP, on 3×3 k-points (9 atoms): 148 s on 16 vCPUs (AMD EPYC)."]}